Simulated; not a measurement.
{"formula": "Ga27As26N", "space_group": "F-43m", "property": "elastic stiffness", "method": {"name": "r²SCAN, from the stresses under strains of about 1% with the atoms relaxed, at 0 K", "program": "dft", "known_error": "In our tests of r²SCAN on semiconductors and insulators without moments, the bulk modulus was typically 6% from the measured one (167 crystals), and the shear modulus 4%, mostly too high (57). The strained cells have tetrahedra with Blöchl's correction."}, "notes": ["The constants are the independent ones, in Voigt's notation.", "The first three moduli are a polycrystal's, as Hill's means of Reuss's and Voigt's bounds, and they give the sound speeds and the Debye temperature. The hydrostatic bulk modulus is a single crystal's, in the limit of zero pressure. The minimum conductivity is Cahill's estimate of what vibrations alone would carry in the same solid fully disordered, at high temperature, and isn't the crystal's.", "An elastically stable crystal can still have unstable vibrations."], "caution": "The crystal's structure or ground state is in some doubt; see the notes after the results.", "structure": {"cell": {"a": 16.871}, "sites": [["Ga", "4a", 0, 0, 0], ["Ga", "16e", 0.3213, 0.3213, 0.3213], ["Ga", "16e", 0.6671, 0.6671, 0.6671], ["Ga", "24f", 0.3336, 0, 0], ["Ga", "48h", 0.1663, 0.1663, 0.0005], ["As", "16e", 0.5837, 0.5837, 0.5837], ["As", "16e", 0.9167, 0.9167, 0.9167], ["As", "24g", 0.5829, 0.25, 0.25], ["As", "48h", 0.0863, 0.0863, 0.2503], ["N", "4c", 0.25, 0.25, 0.25]], "relaxed_in": "r²SCAN", "starting_structure": "a calculated one from the Open Quantum Materials Database"}, "values": {"bulk_modulus_GPa": 74.1, "shear_modulus_GPa": 48.3, "young_modulus_GPa": 119, "poisson_ratio": 0.23, "elastically_stable": true, "elastic_constants_GPa": {"C11": 119, "C12": 51.5, "C44": 61.2}, "density_g_per_cm3": 5.32, "hydrostatic_bulk_modulus_GPa": 74.1, "bulk_modulus_bounds_GPa": [74.1, 74.1], "shear_modulus_bounds_GPa": [46.3, 50.3], "universal_anisotropy_index": 0.43, "bulk_over_shear_modulus": 1.53, "young_moduli_along_x_y_z_GPa": [88.2, 88.2, 88.2], "linear_compressibilities_along_x_y_z_per_TPa": [4.5, 4.5, 4.5], "longitudinal_sound_speed_km_per_s": 5.1, "transverse_sound_speed_km_per_s": 3.01, "mean_sound_speed_km_per_s": 3.34, "debye_temperature_K": 353, "minimum_lattice_thermal_conductivity_W_per_m_K": 0.78}, "ground_state": {"method": "r²SCAN", "program": "dft", "energy_above_hull_meV_per_atom": 34, "magnetic_order": "none"}, "notes_on_the_results": {"notes": ["The remaining notes are on the crystal's structure and ground state.", "In r²SCAN, a gap as narrow as this crystal's is often half the real one, or less."]}, "run_times": {"this_property": ["r²SCAN relaxation in a fixed cell for the elastic constants, 2 runs (54 atoms, 6×6×6 k-mesh, 5 steps): 7.1 to 7.5 min each on 16 vCPUs."]}}